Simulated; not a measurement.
{"formula": "Sr3Ga4O9", "space_group": "P-1", "property": "point defect", "of": {"defect": "Si on Ga's site", "site": ["Ga", "2i", 0.2511, 0.7496, 0.4434]}, "method": {"name": "r²SCAN supercell at one k-point, searched from several starting structures in PBEsol, corrected for its size, and set against HSE06's band edges, with the energies of the states that are stable or nearly so from a larger supercell of 256 atoms", "program": "VASP 6.6.1, with our DFT code for the band edges and the permittivity, and pydefect 0.10.1 for the correction", "known_error": "Twenty donors' levels were 0.15 eV from measured ones on average, but the seven deeper than 0.1 eV were 0.4 off and the worst 1.4; formation energies were 0.5 eV off for Schottky and Frenkel pairs, nearly all in halides, and a like calculation of neutral oxygen vacancies was 0.8 eV off; those tests had no larger supercell."}, "notes": ["Only the nearest neighbours are listed, so longer bonds may be left out. An element's sites are numbered in the order in which the structure lists them. HSE06 often makes so wide a gap too narrow, by a few tenths of an eV or, in the widest, by over 2 eV, so levels may lie further from one edge or both than is given, and one just inside the true gap may be missed. The edges' error also passes into the formation energies of charged states, and of those with a shallow or localised carrier.", "The remaining notes are on the crystal's structure and ground state.", "The gap in r²SCAN is typically 20 to 30% too narrow, by our tests."], "caution": "Some of these results are doubtful; see the notes after them.", "values": {"host_band_gap_eV": 4.64, "stable_charges": [1, 0], "transition_levels": [{"charges": "+1/0", "above_valence_band_eV": 4.58, "below_conduction_band_eV": 0.06, "kind": "shallow donor"}], "formation_energy_with_fermi_level_at_valence_band_top_eV": {"+1": -2.89, "0": 1.69}, "formation_energy_with_fermi_level_in_mid_gap_eV": -0.57, "growth_for_these_energies": {"favours_the_defect": "most", "chemical_potentials_from_elements_at_0_K_eV": {"Si": -3.17, "Ga": 0.0}, "in_equilibrium_with": ["elemental Ga", "solid SrGa₂O₄ from the Materials Project", "solid Sr₂SiO₄ from the Materials Project"]}}, "structure": {"cell": {"a": 6.752, "b": 8.037, "c": 9.721, "alpha": 85.1, "beta": 72.56, "gamma": 74.36}, "sites": [["Sr", "2i", 0.0587, 0.0521, 0.1889], ["Sr", "2i", 0.1855, 0.5684, 0.177], ["Sr", "2i", 0.3132, 0.2148, 0.4605], ["Ga", "2i", 0.2511, 0.7496, 0.4434], ["Ga", "2i", 0.3355, 0.5515, 0.7336], ["Ga", "2i", 0.3906, 0.1709, 0.8006], ["Ga", "2i", 0.4388, 0.8055, 0.919], ["O", "2i", 0.0195, 0.8168, 0.3761], ["O", "2i", 0.206, 0.3734, 0.7632], ["O", "2i", 0.2171, 0.7409, 0.6383], ["O", "2i", 0.2425, 0.0155, 0.8984], ["O", "2i", 0.292, 0.2423, 0.2027], ["O", "2i", 0.3016, 0.6359, 0.9123], ["O", "2i", 0.377, 0.5223, 0.371], ["O", "2i", 0.4104, 0.801, 0.1143], ["O", "2i", 0.4368, 0.8973, 0.3849]], "relaxed_in": "r²SCAN", "starting_structure": "a calculated one from the Materials Project"}, "ground_state": {"method": "r²SCAN", "program": "our DFT code", "energy_above_hull_meV_per_atom": 0, "magnetic_order": "none"}, "notes_on_the_results": {"notes": ["Charges from +1 to −1 were calculated, in a supercell of 96 atoms whose images lie 11.8 Å apart. There, at one mean-value k-point, away from Γ, VASP relaxed 47 defect structures with PBEsol, and then, with r²SCAN, the best at each charge that the defect held. A relaxation stops, often at its first step in the second functional, once it is predicted to gain under 4 meV more in the first or 8 meV in the second, and that gain is counted. One that runs out of steps may have up to 50 meV left. The size correction (after Kumagai and Oba) uses a static permittivity of 8.3 to 10.1 by axis. Each of three sites of Ga had its own search through the charges. The numbers here are for the site Ga1, on which the defect costs least in r²SCAN, to within 0.05 eV, at a charge of +1. Of the four sites that Ga has, only three were calculated.", "Aligned by the mean electrostatic potential, HSE06's valence-band top lies 0.77 eV below r²SCAN's, and its conduction-band bottom 0.33 eV above r²SCAN's, whose gap is 3.53 eV with the supercell's settings. Unless it is said below, a deep level stays put while those edges move, so its depth changes by that edge's shift.", "With r²SCAN, VASP also relaxed the states that are stable or nearly so in a larger supercell, of 256 atoms whose images lie 15.7 Å apart, and corrected them likewise. That changed their energies by +0.01 eV at +1. The results include those changes, while the structures and any other state's energy are the first cell's. Counting from the valence-band top, the first cell alone gave (+1/0) shallow, about 0.06 eV from the conduction-band bottom by a hydrogen-like model.", "The level (+1/0) is shallow: no deeper state of its electron was found by a search that began in PBEsol, and a hydrogen-like model with a calculated band mass of 0.38 free-electron masses binds it by roughly 0.06 eV.", "At a charge of +1, it has 4 O at 1.61 to 1.67 Å, where Ga had 4 O at 1.81 to 1.89 Å.", "The levels on the other sites are only for information, and are from r²SCAN's energies in the first supercell, counted from HSE06's valence-band top. On Ga2 it costs 0.09 eV more in mid-gap, and has (+1/0) shallow, about 0.06 eV from the conduction-band bottom by a hydrogen-like model. On Ga3 it costs 0.24 eV more in mid-gap, and has (+1/0) shallow, about 0.06 eV from the conduction-band bottom by a hydrogen-like model.", "With the Fermi level at the valence-band top, the formation energy is 7.56 eV at a charge of −1. By these runs that charge is never stable, and in a larger cell the defect may not keep it.", "O₂ is taken as no richer than at 1000 K and 1 bar, and all else is at 0 K. With the Fermi level less than 2.89 eV above the valence-band top its energy is below zero, so it would form until it had pushed the Fermi level back."]}, "run_times": {"this_property": ["Our DFT code, r²SCAN single point (32 atoms, 24 k-points): 13 s on 4 vCPUs (Intel Xeon 6975P-C).", "Our DFT code, HSE06 single point with band energies (32 atoms, 12 k-points, bands at 7 k-points): 5.2 min on 16 vCPUs (AMD EPYC).", "Our DFT code, r²SCAN single point with band energies (32 atoms, 60 k-points, bands at 4 k-points): 36 s on 4 vCPUs (AMD EPYC 9R45).", "Our DFT code, r²SCAN DFPT Γ-point phonons, permittivity and Born charges with their ground state (32 atoms, 24 k-points, further k-points of its own for the field's response): 2.4 min on 16 vCPUs (AMD EPYC).", "pydefect, finite-size charge corrections, 50 runs: 2 to 4 s each on 4 vCPUs, summing to 2.0 min.", "Its runs, timed or not, include those on the perfect crystal, and any on an element, but not those behind its hull of competing phases."]}}